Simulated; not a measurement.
{"formula": "ScCuSi2", "space_group": "Cmcm", "property": "electric field gradients and quadrupole couplings", "method": {"name": "r²SCAN", "program": "dft", "known_error": "In our tests on 74 crystals, 83 quadrupole couplings of various elements lay typically 10% from the measured ones, and within 25% four times in five, though small ones can be far off."}, "notes": ["The gradients are for atoms at rest. Vzz is the tensor's principal value of largest size. A coupling is the size of eQVzz/h, for the isotope's tabulated quadrupole moment Q (Stone, IAEA, INDC(NDS)-0833, 2021). A site's number counts its element's sites in the structure's order."], "caution": "Some of these results are doubtful; see the notes after them.", "structure": {"cell": {"a": 3.77, "b": 16.708, "c": 3.906}, "sites": [["Sc", "4c", 0, 0.0989, 0.25], ["Cu", "4c", 0, 0.7484, 0.25], ["Si", "4c", 0, 0.3296, 0.25], ["Si", "4c", 0, 0.465, 0.25]], "relaxed_in": "r²SCAN", "starting_structure": "a calculated one from the Alexandria database"}, "values": {"sites": {"Sc": {"Vzz_1e21_V_per_m2": -0.5, "asymmetry": 0.56, "isotope": "45Sc", "quadrupole_coupling_size_MHz": 2.65, "highest_NQR_line_MHz": 0.55}, "Cu": {"Vzz_1e21_V_per_m2": -0.59, "asymmetry": 0.7, "Vzz_axis": "along b", "isotope": "63Cu", "quadrupole_coupling_size_MHz": 3.13, "highest_NQR_line_MHz": 1.69}, "Si1": {"Vzz_1e21_V_per_m2": 1.49, "asymmetry": 0.07}, "Si2": {"Vzz_1e21_V_per_m2": 1.27, "asymmetry": 0.4}}}, "ground_state": {"method": "r²SCAN", "program": "dft", "energy_above_hull_meV_per_atom": 74, "magnetic_order": "none"}, "notes_on_the_results": {"notes": ["By Löwdin's projections, Cu's d orbitals hold 9.70 electrons, and dxy + dx²−y² − (dxz + dyz)/2 − dz² is +0.01, with z along the axis of Vzz. These counts move charge from anions to cations, so they compare only between sites with like neighbours, and to about 0.03 electron. A positive imbalance makes Vzz more positive, but uneven p orbitals, which aren't counted, often outweigh it.", "At Sc, Si1 and Si2, a coarser mesh of k-points may change the gradient by up to a quarter, or by 0.04 × 10²¹ V/m² where it is small."]}, "run_times": {"this_property": ["r²SCAN single point with electric field gradients, 2 runs (8 atoms): 14 s (1,600 k-points) and 15 s (3,264 k-points) on 16 vCPUs (AMD EPYC).", "r²SCAN single point (8 atoms, 720 k-points): 17 s on 4 vCPUs (AMD EPYC).", "Together these used 8.9 vCPU-minutes."]}}